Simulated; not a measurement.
{"fragment": "CCF2", "formula": "C2F2", "face": "Rh(100)", "about": "Part of a network of reactions for the thermal atomic layer deposition of Rh on itself. The slab was cut from the crystal at rev-vdW-DF2's lattice (a = 3.811 Å), and is 7.6 Å thick, with its lowest 60% of atoms held. In rev-vdW-DF2 its surface energy is 14% above that of the lowest face that was tried, (111). In rev-vdW-DF2's tests of this slab with Cl, CO and an adatom, a finer k-mesh than the energies' moved an energy of adsorption by up to 0.01 eV (0.6%), a wider cell (where the site was the same) by 0.007 eV (0.4%), and more held layers by 0.02 eV (1.1%), where the percentages are of those energies' mean size.", "method": "Plane-wave PAW DFT. rev-vdW-DF2 made the structures and vibrations, from starts that learned potentials proposed, and r²SCAN+rVV10, optB88-vdW and RPBE are single points on those structures. optB88-vdW is close kin to rev-vdW-DF2, so their agreement shows little, and RPBE has no dispersion, so it binds large fragments too weakly. A star marks what is adsorbed. Each fragment is alone in its cell on a clean face, where a film that grows is crowded and rough. Energies are electronic, with no zero-point energy unless they say so. The slab is Rh80, with its lowest 48 atoms held, in a cell of 1.16 nm² by 25 Å, with a dipole correction. Its k-mesh is 2×2 shifted for structures and 3×3 for energies, which are extrapolated from a Gaussian smearing of 0.2 eV. Each energy had a search for lower electronic states. rev-vdW-DF2's also tested for a magnet, and the other methods have spin only where it found one. Free molecules and solids were relaxed in rev-vdW-DF2 too, in cells and meshes of their own, and each method has one cutoff for them and the slab. Atoms count as bonded within 1.22 times the sum of their covalent radii plus 0.1 Å, and hollows of different stacking aren't told apart. Wavenumbers are with the slab held still, so by the reduced mass the stretch of a bond to one of its atoms is too low, by up to about half where that atom is much the lighter.", "search": "The learned potential PET-MAD relaxed 112 starts, which were made by docking it at random sites. It then tried 64 changes to the lowest. Another learned potential relaxed 144 more starts. DFT relaxed 3 of the proposed structures.", "known_errors": ["Against 9 binding energies of H, O and small molecules on Ru, Rh and Ir, derived from measurements, the mean absolute error was 0.33 eV (29% of the mean size) in rev-vdW-DF2, 0.49 (43%) in r²SCAN+rVV10, 0.33 (29%) in optB88-vdW and 0.29 (25%) in RPBE. In rev-vdW-DF2, all of them were too strong. RPBE's error is mostly that of NH₃ and two alkanes, which it binds too weakly or not at all. In rev-vdW-DF2, 7 differences between them of over 0.2 eV (0.61 on average) were 25% off, and 100% had the right sign. So rev-vdW-DF2 missed our pass mark (0.2 eV and 25%, with differences under 50% off and 85% right in sign). Trends between faces are barely tested. No measured case had a halogen, a precursor or a large ligand, or was on Mo or a compound.", "A random 75 early fragments were searched again, about three times as hard and from another seed. In rev-vdW-DF2 that found a state over 0.1 eV lower (3% of a mean formation energy) in 6 of them, by at most 0.8 eV. The larger ones among them had had about 50 to 65 starts on PET-MAD, where later ones have 112."], "first_starts_that_became_something_else_on_PET-MAD": {"CF2* + C*": 2}, "formation_energy_eV": {"reaction": "2 CH4(g) + 2 HF(g) → CCF2* + 5 H2(g)", "rev-vdW-DF2": 2.88, "r²SCAN+rVV10": 2.99, "optB88-vdW": 2.92, "RPBE": 3.92, "range": "1.04 eV, 33% of their mean size (0.11 eV without RPBE)", "signs": "agree"}, "in_rev-vdW-DF2": {"bonded": "C to 4 Rh; C to 1 Rh", "bonds_to_the_slab_Å": {"C1–Rh(s)": [2.1, 2.11, 2.11, 2.11], "C2–Rh(s)": [2.12]}, "own_bonds_Å": {"C1–C2": 1.43, "C2–F3": 1.35, "C2–F4": 1.35}, "bader_charge_e": -0.55, "bader_charges_e": {"C1": -0.38, "C2": 1.08, "F3": -0.62, "F4": -0.62}, "work_function_eV": {"clean": 5.37, "with_it": 5.57}, "d_band_centre_of_the_bonded_atoms_when_clean_eV": -1.69, "largest_move_of_a_slab_atom_Å": 0.14, "wavenumbers_cm-1": "69 115 133 215 266 408 526 544 564 832 1055 1274", "structure_Å": "C1 0.00 0.00 0.96; C2 0.68 0.68 2.02; F3 1.60 0.06 2.80; F4 0.06 1.60 2.80; Rh(s) 1.33 -1.35 0.04; Rh(s) 1.37 1.37 0.13; Rh(s) -1.34 -1.34 0.08; Rh(s) -1.35 1.33 0.04"}, "run_times": ["a search for a fragment's poses with the learned potential PET-MAD (84 atoms): 341 s on 16 vCPUs (Intel Xeon).", "relaxations with a learned potential, and not DFT (84 atoms): 6 s on one shared H100.", "rev-vdW-DF2 relaxation of a slab, 4 runs (80 to 84 atoms): 67 to 540 s each on 16 vCPUs (Intel Xeon).", "rev-vdW-DF2 single point on a slab, with a search for lower electronic states, 3 runs (80 to 84 atoms): 36 to 509 s each on 16 vCPUs (AMD EPYC).", "r²SCAN+rVV10 single point on a slab, with a search for lower electronic states, 2 runs (80 to 84 atoms): 157 to 602 s each on 16 vCPUs (AMD EPYC, Intel Xeon).", "optB88-vdW single point on a slab, with a search for lower electronic states, 2 runs (80 to 84 atoms): 129 to 211 s each on 16 vCPUs (Intel Xeon).", "RPBE single point on a slab, with a search for lower electronic states, 2 runs (80 to 84 atoms): 96 to 153 s each on 16 vCPUs (Intel Xeon).", "rev-vdW-DF2 force constants of an adsorbate by finite differences in the DFT code (84 atoms): 517 s on 16 vCPUs (AMD EPYC)."]}